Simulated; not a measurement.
{"series": "Ru in place of Al at the grain boundaries of IrAl (CsCl type)", "what_changes": "the boundary", "about": "These values are gathered from the members' own records, and the series may have further members that aren't given here. A pair of members is compared in the methods that have both. The methods disagree on it if two put it in opposite orders, each by more than any stated margin, and it's otherwise too close to tell if one is within that margin. Signs are counted likewise. A percentage is null where the mean size is within the margin. Agreement between methods doesn't show that they're right.", "quantities": [{"quantity": "segregation energy, in eV: the guest's lowest form at the boundary less its lowest in the bulk, so negative where it's bound", "methods_and_checks": ["r²SCAN relaxations, from a learned potential's search, with the other methods as single points on those structures, scaled to their own lattices. They're at 0 K, with one guest in a small periodic cell. A guest is kept to its named sort of site, in the bulk too, though it may prefer another. In our tests on 6 cases in conducting compounds, twice the area moved the lowest segregation energy by 0.03 eV on average (3% of the mean size, and at most 0.05 eV), and the change in the work of separation by 0.02 eV on average (2% of the mean size, and at most 0.03 eV). Harder searches on other potentials found a form over 0.05 eV lower, in the bulk or at the boundary, in 1 of 20 random cases, and on the faces in 1 of 20. The wider cells were of NiAl, RuAl and TiN, the searches were in those, ZrN and TaN, and neither had a silicide or an antisite. Too few measurements could be compared to pass or fail our segregation energies in conducting compounds. Against the only one, a loosely measured free energy in NiAl, r²SCAN bound the guest too strongly, by 438% of the measured size."], "members": [{"member": "Σ3 (112)[1-10] symmetric tilt boundary", "r²SCAN": -1.27, "PBEsol": -1.15, "RPBE": -1.12}, {"member": "Σ5 (310)[001] symmetric tilt boundary", "r²SCAN": -1.62, "PBEsol": -1.37, "RPBE": -1.29}, {"member": "Σ3 (111)[1-10] symmetric tilt boundary", "r²SCAN": -1.52, "PBEsol": -1.35, "RPBE": -1.26}], "agreement": {"margin": 0.05, "all methods": {"on_each_member's_sign": {"agree": 3, "disagree": 0}, "on_each_pair's_order": {"agree": 2, "disagree": 0, "too_close_to_tell": 1}}, "PBEsol against r²SCAN": {"on_each_member's_sign": {"agree": 3, "disagree": 0}, "on_each_pair's_order": {"agree": 2, "disagree": 0, "too_close_to_tell": 1}, "mean_difference": 0.18, "mean_absolute_difference_as_percent_of_the_mean_size": 12.2, "mean_absolute_difference_in_changes_between_members_as_percent_of_their_mean_size": 37.1}, "RPBE against r²SCAN": {"on_each_member's_sign": {"agree": 3, "disagree": 0}, "on_each_pair's_order": {"agree": 2, "disagree": 0, "too_close_to_tell": 1}, "mean_difference": 0.247, "mean_absolute_difference_as_percent_of_the_mean_size": 16.8, "mean_absolute_difference_in_changes_between_members_as_percent_of_their_mean_size": 51.4}}}, {"quantity": "change in the ideal work of separation, in eV for each guest, when the boundary is parted into two free faces, with the guest in its lowest form on or just under either face", "methods_and_checks": ["r²SCAN relaxations, from a learned potential's search, with the other methods as single points on those structures, scaled to their own lattices. They're at 0 K, with one guest in a small periodic cell. A guest is kept to its named sort of site, in the bulk too, though it may prefer another. In our tests on 6 cases in conducting compounds, twice the area moved the lowest segregation energy by 0.03 eV on average (3% of the mean size, and at most 0.05 eV), and the change in the work of separation by 0.02 eV on average (2% of the mean size, and at most 0.03 eV). Harder searches on other potentials found a form over 0.05 eV lower, in the bulk or at the boundary, in 1 of 20 random cases, and on the faces in 1 of 20. The wider cells were of NiAl, RuAl and TiN, the searches were in those, ZrN and TaN, and neither had a silicide or an antisite. Too few measurements could be compared to pass or fail our changes to cohesion in conducting compounds. r²SCAN had the right sign for 0 of 2 guests that mechanical tests find to strengthen NiAl's boundaries, or for 2 of 2 with the guest left where the cut finds it. No other compound was checked."], "members": [{"member": "Σ3 (112)[1-10] symmetric tilt boundary", "r²SCAN": 0.07, "PBEsol": 0.26, "RPBE": 0.22}, {"member": "Σ5 (310)[001] symmetric tilt boundary", "r²SCAN": 0.8, "PBEsol": 1.13, "RPBE": 0.73}, {"member": "Σ3 (111)[1-10] symmetric tilt boundary", "note": "So its faces are metastable, and the value of a guest that disturbs them is unsure by up to about 0.3 eV.", "r²SCAN": 0.15, "PBEsol": 0.23, "RPBE": 0.13}], "agreement": {"margin": 0.05, "all methods": {"on_each_member's_sign": {"agree": 3, "disagree": 0}, "on_each_pair's_order": {"agree": 2, "disagree": 1}}, "PBEsol against r²SCAN": {"on_each_member's_sign": {"agree": 3, "disagree": 0}, "on_each_pair's_order": {"agree": 2, "disagree": 0, "too_close_to_tell": 1}, "mean_difference": 0.2, "mean_absolute_difference_as_percent_of_the_mean_size": 58.8, "mean_absolute_difference_in_changes_between_members_as_percent_of_their_mean_size": 34.2}, "RPBE against r²SCAN": {"on_each_member's_sign": {"agree": 3, "disagree": 0}, "on_each_pair's_order": {"agree": 2, "disagree": 1}, "mean_difference": 0.02, "mean_absolute_difference_as_percent_of_the_mean_size": 23.5, "mean_absolute_difference_in_changes_between_members_as_percent_of_their_mean_size": 30.1}}}]}